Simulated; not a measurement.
{"formula": "Er2O2(CN2)", "space_group": "P-3m1", "property": "Seebeck coefficient against doping and temperature", "of": {"carriers": "holes"}, "method": {"name": "Boltzmann equation at a constant relaxation time, on HSE06's bands without spin–orbit coupling, as our own script fitted them to its levels and r²SCAN's", "program": "Our DFT code and BoltzTraP2 26.3.1", "known_error": "In our only tests with gaps over 1 eV in r²SCAN, on three oxides and TiCoSb, whose gaps reach 2.2 eV, it fell short of all 14 measured coefficients, typically by a third. Those tests were with spin–orbit coupling. Our checks add no k-points between the lines that a note describes, so a value can occasionally be off by several times what they show, above all where many bands cross near an edge, as in a supercell."}, "notes": ["Each mass is that of one parabolic band with as many holes and the same conductivity or Seebeck coefficient.", "The values without an axis are for grains of all orientations side by side.", "While one sign of carrier conducts, the coefficient depends on how the relaxation time changes with energy, and not on its length. The second set of values has scattering in proportion to the density of states, which in doped crystals missed measurements by more, nearly always falling short, and sometimes had the wrong sign.", "Doping only moves the Fermi level in the static crystal's bands, which is crude at 10²¹ per cm³. Phonon drag and polarons are left out, and whether the crystal can be so doped or so heated isn't calculated.", "The remaining notes are on the crystal's structure and ground state.", "Er is calculated as trivalent, with its 4f electrons held in the core, so their moment and levels are left out. Its PAW file is pslibrary's, regenerated with an added f projector that was set by agreement with VASP.", "The gap in r²SCAN is usually too narrow, but the 4f levels that are left out, above all Pr's and Tb's, can really lie inside a wide gap, and make the real one narrower still."], "caution": "Some of these results are doubtful; see the notes after them.", "values": {"net_doping_per_cm3": [1e+18, 1e+19, 1e+20, 1e+21], "seebeck_coefficient_microvolt_per_K": {"300 K": [719, 520, 322, 128], "600 K": [783, 584, 386, 190], "900 K": [822, 624, 426, 229]}, "seebeck_coefficient_with_scattering_by_density_of_states_microvolt_per_K": {"300 K": [709, 510, 312, 118], "600 K": [766, 568, 370, 172], "900 K": [798, 600, 401, 203]}, "seebeck_coefficient_by_axis_microvolt_per_K": {"a": {"300 K": [718, 520, 321, 124], "600 K": [774, 576, 377, 179], "900 K": [806, 608, 410, 211]}, "c": {"300 K": [723, 524, 328, 146], "600 K": [816, 618, 420, 229], "900 K": [869, 671, 472, 277]}}, "conductivity_over_relaxation_time_1e18_per_ohm_m_s": {"300 K": [0.011, 0.11, 1.1, 11], "600 K": [0.011, 0.11, 1.1, 10], "900 K": [0.01, 0.1, 1.0, 10]}, "conductivity_over_relaxation_time_by_axis_1e18_per_ohm_m_s": {"a": {"300 K": [0.013, 0.13, 1.3, 13], "600 K": [0.012, 0.12, 1.2, 12], "900 K": [0.011, 0.11, 1.1, 11]}, "c": {"300 K": [0.0057, 0.057, 0.57, 5.9], "600 K": [0.0066, 0.066, 0.67, 7.1], "900 K": [0.0077, 0.077, 0.78, 8.2]}}, "fermi_level_below_the_valence_band_top_eV": {"300 K": [-0.16, -0.1, -0.04, 0.05], "600 K": [-0.36, -0.24, -0.12, 0.02], "900 K": [-0.58, -0.4, -0.22, -0.02]}, "conductivity_mass_in_electron_masses": {"300 K": [2.7, 2.7, 2.7, 2.6], "600 K": [2.7, 2.7, 2.7, 2.7], "900 K": [2.8, 2.8, 2.8, 2.8]}, "seebeck_mass_in_electron_masses": {"300 K": [5.7, 5.7, 5.6, 4.9], "600 K": [4.7, 4.7, 4.7, 4.4], "900 K": [4.3, 4.3, 4.2, 4.1]}, "highest_power_factor_over_relaxation_time_1e10_W_per_m_K2_s": {"300 K": 18, "600 K": 38, "900 K": 53}, "doping_at_that_power_factor_per_cm3": {"300 K": 6e+20, "600 K": 1e+21, "900 K": 1e+21}, "seebeck_coefficient_at_that_power_factor_microvolt_per_K": {"300 K": 165, "600 K": 190, "900 K": 229}, "gap_of_these_bands_eV": 5.23}, "structure": {"cell": {"a": 3.656, "c": 8.11}, "sites": [["Er", "2d", "1/3", "2/3", 0.3237], ["C", "1a", 0, 0, 0], ["O", "2d", "1/3", "2/3", 0.6025], ["N", "2c", 0, 0, 0.1512]], "relaxed_in": "r²SCAN", "starting_structure": "a calculated one from the Materials Project"}, "ground_state": {"method": "r²SCAN", "program": "our DFT code", "energy_above_hull_meV_per_atom": 0, "magnetic_order_without_4f_moments": "none"}, "notes_on_the_results": {"notes": ["The bands are r²SCAN's, corrected by a fit to HSE06's own levels at 60 k-points. Near the edges the fit misses a point that is left out of it by about 2 meV, on average.", "The bands have a gap of 5.23 eV, against a gap of 4.40 eV in r²SCAN. The 4f electrons of Er are held in the core. That leaves out their moments, which would scatter the carriers, and their levels, which may lie in the gap and trap them.", "Within 0.3 eV of their top, the valence bands have maxima at Γ (one valley, shared by 2 bands).", "These bands leave out spin–orbit coupling, which our DFT code can't give with the PAW files that we made to hold 4f in the core. It would change the coefficient wherever it splits or moves a band's edge, and may well split the holes', which several bands share. In VASP's r²SCAN, the bands have a gap of 4.39 eV with it, and a gap of 4.41 eV without.", "The sums count the calculated bands' states within 1.2 eV of the band edges, with BoltzTraP2's limit on the Fermi function's argument (fd._FD_XMAX) set to 60. For the second set, our script finds the mean squared velocity at each energy in bins of 0.005 meV, on up to eight randomly shifted k-meshes.", "BoltzTraP2 interpolated the bands from 488 k-points that symmetry leaves distinct, and misses further points near the edges by about 2 meV. The crystal's lattice planes lie up to 8.1 Å apart, so each k-point near a band edge was put on a line of 20 across the zone, at right angles to those planes. As a check, the sums were repeated with lines of half as many, and with a Fourier series that is smoother from one line to the next, each time with other random shifts. That changes the given tables of Seebeck coefficients and conductivities by 4% or less, with a coefficient's size taken as at least 86 μV/K and at most 500.", "The highest power factor is sought among the dopings of 10¹⁷ to 10²¹ per cm³ that give the coefficient the carriers' own sign, and leave the Fermi level within 0.5 eV of the gap. At 600 and 900 K it is still rising at one of those limits.", "The remaining notes are on the crystal's structure and ground state.", "An estimate puts this formula's other structure higher. It rests on a stored DFT result in VASP's r²SCAN, shifted by a fit to the scale of our DFT code's r²SCAN. Only the shift depends on a structure that a learned potential relaxed."]}, "run_times": {"this_property": ["Our DFT code, r²SCAN single point with band energies, 4 runs (7 atoms, 144 k-points): from 5 s (bands at 12 k-points) to 10 s (bands at 119 k-points) on 4 vCPUs (AMD EPYC), summing to 29 s.", "Gaussian-process model of a hybrid's correction to the bands, 3 runs: 1 to 2 s each on 4 vCPUs (AMD EPYC), summing to 4 s.", "Our DFT code, HSE06 single point with band energies, 2 runs (7 atoms, 75 k-points, light settings): 91 s (bands at 20 k-points) and 4.2 min (bands at 28 k-points) on 16 vCPUs (AMD EPYC).", "Our DFT code, r²SCAN single point with band energies, 2 runs (7 atoms, 144 k-points): 4 s (bands at 176 k-points) and 4 s (bands at 175 k-points) on 16 vCPUs (Intel Xeon).", "BoltzTraP2, band interpolation and Boltzmann transport, 3 runs (7 atoms, 4 bands): from 19 s (248 irreducible k-points) to 36 s (488 irreducible k-points) on 4 vCPUs (AMD EPYC), summing to 83 s.", "BoltzTraP2, band interpolation and search for valleys (7 atoms, 4 bands, 143 irreducible k-points): 4 s on 4 vCPUs (AMD EPYC).", "Together these used 1.7 vCPU-hours."]}}